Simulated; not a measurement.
{"formula": "MgMn3(P2O7)2", "space_group": "P2_1/c", "property": "relaxed structure and formation energy", "method": {"name": "r²SCAN+U (U = 1.7 eV on Mn)", "program": "dft", "known_error": "On oxides and halides with a U in our tests, it missed measured formation enthalpies by 0.03 eV per atom and volumes by 1% on average. Its competing phases and elements may have used any of our builds. Put on one zero, their energies agreed within 0.13 meV per atom in nine of ten, but about one magnetic run in fifty ended in another state."}, "notes": ["The hull is built from a list of measured and predicted phases of these elements, in the same method. Most of those were relaxed by a learned potential and then loosely by DFT, which in a few left the potential's cell as it was.", "The energies of the metals with a U, and of O₂, F₂ and Cl₂, each have a shift that is fitted to measured formation enthalpies.", "A label such as Mn1 counts that element's sites, in the structure's order.", "The formation energy is relative to hcp Mg, Mn's fitted energy, black P (measured enthalpies usually start from red P or else from white P, which lies higher) and O₂'s fitted energy.", "In our tests on oxides of divalent Mn or Ni, the gap in r²SCAN with a U was mostly too narrow, by up to 1.8 eV.", "r²SCAN+U can choose the wrong magnetic order, or give one to a crystal that really has none."], "caution": "Some of these results are doubtful; see the notes after them.", "values": {"formation_energy_eV_per_atom": -2.503, "energy_above_hull_meV_per_atom": 59, "band_gap_eV": 3.96, "gap_is_direct": true, "least_direct_gap_eV": 3.96, "density_g_per_cm3": 3.59, "volume_Å3_per_atom": 11.28, "magnetic_order": "ferrimagnetic", "kind_of_order_is_decided_in_this_method": false, "net_moment_μB_per_formula_unit": 5.0, "dimensions_of_bonding": 3, "is_polar": false, "nearest_neighbours_Å": {"P–O": 1.5, "Mn–O": 2.09, "Mg–O": 2.12}, "neighbours": {"Mg": "6 O (2 at 2.12, 2 at 2.14 and 2 at 2.60 Å) [2 more O at 3.02 Å]", "Mn1": "6 O (2 at 2.11, 2 at 2.20 and 2 at 2.38 Å) [MnO₆ octahedron, uneven bonds, angles 75 to 105°]", "Mn2": "6 O at 2.09 to 2.40 Å [MnO₆ octahedron, uneven bonds, angles 77 to 106°; 1 more O at 2.80 Å]", "P1 and P2": "4 O at 1.50 to 1.61 Å", "O1": "1 P at 1.50 Å and 1 Mn at 2.09 Å (P–O–Mn 128°)", "O2 and O5": "1 P at 1.52 Å, 1 Mg at 2.12 to 2.14 Å and 1 Mn at 2.38 to 2.40 Å", "O3": "2 P at 1.61 Å (142° apart)", "O4": "1 P at 1.55 Å, 2 Mn at 2.17 and 2.20 Å and 1 Mg at 2.60 Å", "O6 and O7": "1 P at 1.52 Å and 2 Mn at 2.11 to 2.22 Å"}, "shortest_distances_of_other_pairs_Å": {"Mn–Mn": 3.09, "Mg–Mn": 3.68}, "lowest_mixture_of_other_formulas": [{"formula": "Mn2P2O7", "space_group": "C2/m", "share_of_atoms": 0.5, "formation_energy_eV_per_atom": -2.459}, {"formula": "MgMnP2O7", "space_group": "C2", "share_of_atoms": 0.5, "formation_energy_eV_per_atom": -2.666, "structure_is_from": "the Materials Project"}], "energy_above_that_mixture_meV_per_atom": 59}, "structure": {"cell": {"a": 7.426, "b": 7.406, "c": 9.84, "beta": 113.52}, "sites": [["Mg", "2a", 0, 0, 0], ["Mn", "2b", 0.5, 0, 0], ["Mn", "4e", 0.3105, 0.1231, 0.4784], ["P", "4e", 0.0882, 0.1001, 0.6973], ["P", "4e", 0.3553, 0.7039, 0.1824], ["O", "4e", 0.1204, 0.5599, 0.8279], ["O", "4e", 0.1222, 0.2497, 0.6047], ["O", "4e", 0.1619, 0.5838, 0.1484], ["O", "4e", 0.2132, 0.1214, 0.8651], ["O", "4e", 0.2817, 0.6198, 0.6002], ["O", "4e", 0.4744, 0.5978, 0.1148], ["O", "4e", 0.4593, 0.7144, 0.3501]], "relaxed_in": "r²SCAN+U (U = 1.7 eV on Mn)", "before_relaxation": {"source": "a calculated one from the Materials Project", "space_group": "P2_1/c", "cell": {"a": 7.539, "b": 7.633, "c": 9.746, "beta": 112.34}, "sites": [["Mg", "2a", 0, 0, 0], ["Mn", "2b", 0.5, 0, 0], ["Mn", "4e", 0.3068, 0.121, 0.4728], ["P", "4e", 0.0924, 0.0813, 0.7063], ["P", "4e", 0.3581, 0.709, 0.1848], ["O", "4e", 0.1083, 0.537, 0.8034], ["O", "4e", 0.1148, 0.2186, 0.5999], ["O", "4e", 0.1651, 0.6041, 0.1663], ["O", "4e", 0.2194, 0.119, 0.8721], ["O", "4e", 0.2878, 0.619, 0.5999], ["O", "4e", 0.4618, 0.5955, 0.1085], ["O", "4e", 0.4725, 0.7201, 0.3521]]}}, "notes_on_the_results": {"notes": ["DFT reaches this structure both by itself and after a learned potential has taken the relaxation's first steps. No distortion of lower symmetry was looked for, except any that an order of spins or orbitals brings, so the crystal may be unstable against one.", "Through its 6 O, Mg shares edges with 4 Mn, and corners with 6 P. Through its 6 O, Mn1 shares edges with 2 Mg and 2 Mn, and corners with 6 P. Through its 6 O, Mn2 shares edges with 1 Mg and 2 Mn, and corners with 6 P. Through its 4 O, P1 shares corners with 2 Mg, 4 Mn and 1 P (P–O–P 142°). Through its 4 O, P2 shares corners with 1 Mg, 5 Mn and 1 P (P–O–P 142°).", "No other structure of this formula was found to lie lower.", "The magnetic order is undecided, since the lowest states are too close to rank with confidence.", "The gap depends on the order: in r²SCAN+U and on the same k-points, another state, with opposed spins and no net moment, has a gap that is 0.06 eV wider.", "Occupations of the d shells' natural orbitals, out of 1 for each spin, with U = 1.7 eV on Mn: Mn1, majority 1.00 × 3, 0.99 × 2 and minority 0.09, 0.06, 0.03, 0.02 × 2; Mn2, majority 1.00 × 3, 0.99 × 2 and minority 0.09, 0.07, 0.03, 0.02 × 2.", "The band gap is direct, at Γ. Both edges of the gap belong to the majority spin. The valence bands are as high at the zone-boundary point k = (0.5, 0, 0), to within 0.01 eV. Here k is in the reciprocal axes of the conventional cell."]}, "run_times": {"relaxation_and_ground_state": ["The learned potential PET-OMat, first guess at the structure, which DFT may not use (44 atoms): 11 s on 4 vCPUs (Intel Xeon).", "r²SCAN+U single point, 26 runs (spin-polarised): from 9 s (44 atoms, 3×3×3 k-mesh, light settings) to 2.0 min (88 atoms, 40 k-points) on 16 vCPUs, summing to 11 min.", "r²SCAN+U relaxation, 4 runs (spin-polarised): from 20 s (44 atoms, 18 k-points, 7 steps) to 3.0 min (88 atoms, 40 k-points, 7 steps) on 16 vCPUs (AMD EPYC), summing to 5.8 min.", "r²SCAN+U single point with band energies, 2 runs (44 atoms, 80 k-points, spin-polarised): 52 s (bands at 76 k-points) and 65 s (bands at 30 k-points) on 16 vCPUs.", "Together these used 5.0 vCPU-hours."]}}